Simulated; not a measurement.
{"formula": "Li4Ni3Ti3Sn2O16", "space_group": "P1", "property": "orbital make-up of the electronic states", "method": {"name": "r²SCAN+U (U = 2.4 eV on Ni and 1.4 eV on Ti), with Löwdin's projections of the states", "program": "our DFT code", "known_error": "In our tests on eleven compounds of Cr to Ni, VASP's U, which acts on other orbitals than our DFT code's, gave the d states 1 to 9 points more of the valence edge, in one made the lowest empty state another band's, and moved the d states' centre up by up to 0.4 eV and the anion's p down by up to 0.6 in the five where those were compared, while another choice of orbitals often changes a share by 10 to 60% of itself."}, "notes": ["Our DFT code projects the states on free atoms' orbitals, made orthogonal by Löwdin's method, and our own script averages over energy, so counts and shares are approximate.", "A shell's centre is the mean energy of the middle 80% of its filled states, over all its element's atoms, and its marks are the means around their 10% and 90% points. Its count includes its share of the bonds, so a formally empty shell has one too.", "What a shell has below the lowest energy that is counted, as in the 2s bands of N, O and F, is left out, so its count can be short.", "Energies are from the valence-band top, and states are counted down to −12 eV, or −17 for Sn 5s. A shell may have gaps between its marks, so its centre is a mean and needn't be a level. Weight in a distant band can pull a mark far out, and the centre too.", "The U lowers the filled states of the shell that it acts on and raises the empty ones, so these figures depend on its size.", "The shares of the highest filled and the lowest empty state are means over any states that are degenerate with them. Those within 0.3 eV can differ, since a flatter band nearby can outweigh that state.", "The rest of the states lies in shells that aren't named, such as most elements' outer s, or in no orbital, as between the atoms. Most metals' empty p shells aren't projected on, so their neighbours' counts and shares take in part of that weight.", "These states are calculated without spin–orbit coupling, which would split Sn 5p.", "The remaining notes are on the crystal's structure and ground state.", "In our tests on oxides of divalent Mn or Ni, the gap in r²SCAN with a U was mostly too narrow, by up to 1.8 eV.", "r²SCAN+U can choose the wrong magnetic order, or give one to a crystal that really has none."], "caution": "The crystal's structure or ground state is in some doubt; see the notes after the results.", "values": {"filled_shells": {"Ni 3d": {"electrons_per_atom": 8.1, "centre_eV": -3.23, "lower_mark_eV": -5.5, "upper_mark_eV": -1.1}, "Ti 3d": {"electrons_per_atom": 1.9, "centre_eV": -3.91, "lower_mark_eV": -5.6, "upper_mark_eV": -2.1}, "Sn 5s": {"electrons_per_atom": 0.6, "centre_eV": -6.93, "lower_mark_eV": -7.4, "upper_mark_eV": -4.0}, "Sn 5p": {"electrons_per_atom": 0.9, "centre_eV": -4.58, "lower_mark_eV": -5.8, "upper_mark_eV": -2.4}, "O 2p": {"electrons_per_atom": 5.0, "centre_eV": -3.06, "lower_mark_eV": -5.4, "upper_mark_eV": -1.2}}, "shares_within_0.3_eV_of_the_valence_band_top_percent": {"O 2p": 70, "Ni 3d": 25, "Ti 3d": 2, "the rest": 2}, "shares_within_0.3_eV_of_the_conduction_band_bottom_percent": {"O 2p": 56, "Ni 3d": 37, "Ti 3d": 2, "Sn 5p": 1, "the rest": 4}, "shares_of_the_highest_filled_state_percent": {"O 2p": 73, "Ni 3d": 24, "Ti 3d": 1, "the rest": 2}, "shares_of_the_lowest_empty_state_percent": {"O 2p": 54, "Ni 3d": 37, "Sn 5p": 2, "Ti 3d": 1, "Sn 5s": 1, "the rest": 5}, "other_spins_edge_below_the_valence_band_top_eV": 0.79, "other_spins_edge_above_the_conduction_band_bottom_eV": 1.66, "top_and_bottom_have_opposite_spins": false}, "structure": {"cell": {"a": 5.855, "b": 5.893, "c": 9.626, "alpha": 89.74, "beta": 89.64, "gamma": 60.19}, "sites": [["Li", "1a", 0, 0, 0], ["Li", "1a", 0.0067, 0.9998, 0.4978], ["Li", "1a", 0.3286, 0.3307, 0.9055], ["Li", "1a", 0.6584, 0.6718, 0.3985], ["Ni", "1a", 0.1647, 0.1696, 0.217], ["Ni", "1a", 0.1626, 0.6615, 0.2206], ["Ni", "1a", 0.3336, 0.8339, 0.7185], ["Ti", "1a", 0.6552, 0.1675, 0.2201], ["Ti", "1a", 0.8149, 0.3442, 0.7217], ["Ti", "1a", 0.8211, 0.8343, 0.7199], ["Sn", "1a", 0.3121, 0.3433, 0.4935], ["Sn", "1a", 0.6525, 0.6723, 0.9997], ["O", "1a", 0.0289, 0.4821, 0.3333], ["O", "1a", 0.1408, 0.177, 0.6046], ["O", "1a", 0.141, 0.6838, 0.602], ["O", "1a", 0.3072, 0.8452, 0.1098], ["O", "1a", 0.3361, 0.3087, 0.1116], ["O", "1a", 0.4617, 0.4978, 0.3379], ["O", "1a", 0.4979, 0.0362, 0.3506], ["O", "1a", 0.5189, 0.5097, 0.8477], ["O", "1a", 0.5245, 0.966, 0.8499], ["O", "1a", 0.6599, 0.1719, 0.6077], ["O", "1a", 0.6801, 0.6598, 0.6086], ["O", "1a", 0.8148, 0.3266, 0.1016], ["O", "1a", 0.8417, 0.8333, 0.111], ["O", "1a", 0.9593, 0.5207, 0.8408], ["O", "1a", 0.9795, 0.0101, 0.8139], ["O", "1a", 0.991, 0.0269, 0.3135]], "relaxed_in": "r²SCAN+U (U = 2.4 eV on Ni and 1.4 eV on Ti)", "starting_structure": "a calculated one from the Materials Project"}, "ground_state": {"method": "r²SCAN+U", "program": "our DFT code", "energy_above_hull_meV_per_atom": 32, "magnetic_order": "ferromagnetic", "kind_of_order_is_decided_in_this_method": false}, "notes_on_the_results": {"notes": ["The remaining notes are on the crystal's structure and ground state.", "The magnetic order is undecided, since the lowest states are too close to rank with confidence.", "The electrons with a U may settle in several states, and this is the lowest that a search found in this cell."]}, "run_times": {"this_property": ["Our DFT code, r²SCAN+U single point with density of states (28 atoms, 108 k-points, 726-point k-mesh for the density of states, spin-polarised): 15 min on 16 vCPUs (Intel Xeon)."]}}